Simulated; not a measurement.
{"formula": "RuO2", "space_group": "Pa-3", "property": "relaxed structure and ground state", "method": {"name": "MS2", "program": "VASP 6.6.1", "in_general": "The crystal is relaxed with density functional theory in VASP, a plane-wave PAW code, using MS2, a meta-GGA functional, with spin. DFT starts from a learned potential's guess (PET-MAD or PET-OMat) where that lies near the starting structure, and from the starting structure too where the guess goes far. A few collinear magnetic orders are tried wherever a moment survives, and the relaxation keeps the starting symmetry unless such an order lowers it. All this is at 0 K, for perfectly ordered crystals, without zero-point energy, spin–orbit coupling, a Hubbard U or long-range dispersion forces. VASP gives the energies, forces and stresses, and our own optimiser moves the atoms and the cell, with the stress corrected for the finite cutoff. In our tests, runs on one structure settled in states up to 0.17 eV per atom apart, and volumes were up to 8% too small.", "caveats": ["The ground state's runs didn't search the filling of the open d or f shell, so a state of lower energy, perhaps with a gap, may have been missed.", "In our tests on magnetic metals, MS2's runs in VASP on one structure settled in states up to 0.17 eV per atom apart."]}, "structure": {"cell": {"a": 4.836}, "sites": [["Ru", "4a", 0, 0, 0], ["O", "8c", 0.352, 0.352, 0.352]], "relaxed_in": "MS2", "starting_structure": "a calculated one from the Materials Project", "before_relaxation": {"space_group": "Pa-3", "cell": {"a": 4.842}, "sites": [["Ru", "4a", 0, 0, 0], ["O", "8c", 0.3509, 0.3509, 0.3509]]}}, "values": {"volume_Å3_per_atom": 9.43, "density_g_per_cm3": 7.81, "formation_energy_eV_per_atom": -1.075, "band_gap_eV": 0.0, "magnetic_order": "ferromagnetic", "net_spin_moment_μB_per_formula_unit": 0.02, "largest_atomic_spin_moment_μB": 0.32}, "notes_on_the_results": {"notes": ["Relaxed RuO₂: space group Pa-3, 12 atoms in the primitive cell, 9.43 Å³ per atom, 7.81 g/cm³", "Neighbours: Ru has 6 O at 1.98 Å [RuO₆ octahedron, angles 83 to 97°]. O has 3 Ru at 1.98 Å. The shortest Ru–Ru distance is 3.42 Å.", "Formation energy: −1.075 eV per atom, from hcp Ru (space group P6_3/mmc) and O₂ molecules.", "Magnetism: ferromagnetic, with a net moment of 0.02 μB per formula unit (μ₀M = 0.009 T). The moments within atomic spheres, whose radii are about 0.4 of each atom's shortest bond and so grow with it, are Ru 0.12 and −0.32 μB. The opposed moments on Ru are too small to count in the order's name, and over 0.5 μB they would make it ferrimagnetic.", "This is the lowest state found from eight collinear starts. On the structure relaxed from parallel spins, rougher runs with fewer k-points give the states these energies in meV per magnetic atom, by the share of Ru–Ru pairs that are opposed: 2/3 at 3.42 Å (0.3 μB on Ru), −13.2; parallel on Ru, −4.9; no moments, 0. With each relaxed and with the full k-points, the best other state lies 4.8 meV per magnetic atom higher. The atoms that count as magnetic here are 1/4 of the Ru.", "Band gap (MS2): none, so it is a metal. The density of states at the Fermi level, averaged over about 0.1 eV, is 0.42 per eV per atom. Its spin polarisation is 4%, in favour of the minority spin."]}, "run_times": {"this_calculation": ["VASP, MS2 single point, 13 runs: from 64 s (12 atoms, 128 k-points, light settings) to 27 min (24 atoms, 64 k-points, spin-polarised, light settings) on 4 vCPUs, summing to 93 min.", "VASP, MS2 single point, 3 runs (spin-polarised): from 5.3 min (12 atoms, 432 k-points) to 14 min (24 atoms, 4×4×4 k-mesh, light settings) on 16 vCPUs, summing to 31 min.", "The learned potential PET-OMat, finite-difference Hessian to precondition DFT's relaxation, 5 runs (12 atoms): 10 to 12 s each on 4 vCPUs, summing to 53 s.", "VASP, MS2 relaxation, 5 runs (12 atoms, 3 steps): from 2.4 min (200 k-points) to 43 min (250 k-points, spin-polarised) on 16 vCPUs, summing to 72 min.", "VASP, MS2 single point with band energies (12 atoms, 432 k-points, bands at 178 k-points, spin-polarised): 8.6 min on 16 vCPUs (Intel Xeon).", "Together these used 36 vCPU-hours."]}}